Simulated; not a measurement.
{"formula": "CoTaTe2", "space_group": "P2_1/c", "property": "band gap", "method": {"name": "HSE06, without phonons or spin–orbit coupling", "program": "dft", "known_error": "In our tests on 44 magnetic insulators of 3d metals, HSE06 missed the measured gap, mostly an edge of absorption, by 0.7 eV on average, and was usually too wide."}, "notes": ["Spin–orbit coupling, which is left out, may narrow or close this gap.", "In our tests on 257 tellurides, it took 0.2 eV off the gap in the median, and up to 0.6.", "HSE06 can open a false gap in a magnetic chalcogenide, pnictide or intermetallic compound of V, Cr, Fe, Co or Ni that is really a metal, or make a real gap far too wide: in one of our tests three times the measured one.", "HSE06 with spin–orbit coupling isn't set up here for magnets.", "The remaining notes are on the crystal's structure and ground state.", "A real form can lie above another if it is made at high pressure or temperature. DFT can also misrank two forms, as r²SCAN puts rutile above anatase, and hcp Co above bcc.", "r²SCAN+rVV10 can give a metal moments that are too large, or that the real one lacks, and can choose the wrong order."], "caution": "The crystal's structure or ground state is in some doubt; see the notes after the results.", "values": {"band_gap_eV": 0.08, "gap_type": "direct", "valence_top_at": "Γ", "conduction_bottom_at": "Γ", "least_direct_gap_eV": 0.08, "band_gap_with_spin_orbit_eV": null}, "structure": {"cell": {"a": 8.257, "b": 6.297, "c": 7.77, "beta": 115.24}, "sites": [["Co", "4e", 0.1028, 0.1518, 0.0594], ["Ta", "4e", 0.0154, 0.525, 0.8114], ["Te", "4e", 0.2276, 0.7442, 0.6453], ["Te", "4e", 0.3103, 0.25, 0.9055]], "relaxed_in": "r²SCAN+rVV10", "starting_structure": "a measured one from the Crystallography Open Database"}, "ground_state": {"method": "r²SCAN+rVV10", "program": "dft", "energy_above_hull_meV_per_atom": 83, "band_gap_eV": 0.0, "band_gap_with_spin_orbit_eV": 0.0, "magnetic_order": "antiferromagnetic"}, "notes_on_the_results": {"notes": ["The remaining notes are on the crystal's structure and ground state.", "The crystal lies 83 meV per atom above another structure of this formula, one from Alexandria in space group P3m1.", "Against the structure on which the magnetic orders were first compared, the lowest one's relaxation strains the crystal by up to 1.5% and shifts atoms by up to 0.06 Å."]}, "run_times": {"this_property": ["HSE06 single point with band energies, 4 runs (16 atoms, 60 k-points, spin-polarised): from 21 min (bands at 8 k-points) to 41 min (bands at 7 k-points) on 32 vCPUs (AMD EPYC), summing to 2.3 h.", "PBEsol+U single point, 5 runs (16 atoms, 8 k-points, spin-polarised): 15 to 43 s each on 4 vCPUs (AMD EPYC), summing to 2.0 min.", "PBEsol+U search for the lowest filling of the orbitals (16 atoms, 8 k-points, spin-polarised, light settings): 93 s on 4 vCPUs (AMD EPYC).", "Together these used 73 vCPU-hours."]}}